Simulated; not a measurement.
{"fragment": "cyclo[CCHCHCHCHCH]", "formula": "C6H5", "face": "C54-TiSi₂(111)", "about": "Part of a network of reactions for the thermal atomic layer deposition of TiSi2 on itself. The slab was cut from the crystal at rev-vdW-DF2's lattice (a = 4.805, b = 8.267, c = 8.541 Å), and is 6.9 Å thick, with its lowest 42% of atoms held and Si outermost. In rev-vdW-DF2 it had the lowest surface energy of 26 endings of 9 low-index faces that aren't polar, each in its smallest cell, at chemical potentials midway between those of the film's equilibria with its two neighbouring solids. In rev-vdW-DF2's tests of this slab with Cl, CO and an adatom, a finer k-mesh than the energies' moved an energy of adsorption by up to 0.01 eV (1.1%), a wider cell (where the site was the same) by 0.006 eV (0.5%), and more held layers by 0.04 eV (3.5%), where the percentages are of those energies' mean size. The film is taken to be this form of the crystal, though it may grow in another, or be amorphous.", "method": "Plane-wave PAW DFT. rev-vdW-DF2 made the structures and vibrations, from starts that learned potentials proposed, and r²SCAN+rVV10, optB88-vdW and RPBE are single points on those structures. optB88-vdW is close kin to rev-vdW-DF2, so their agreement shows little, and RPBE has no dispersion, so it binds large fragments too weakly. A star marks what is adsorbed. Each fragment is alone in its cell on a clean face, where a film that grows is crowded and rough. Energies are electronic, with no zero-point energy unless they say so. The slab is Ti24Si48, with its lowest 30 atoms held, in a cell of 1.36 nm² by 25 Å, with a dipole correction. Its k-mesh is 2×2 shifted for structures and 3×3 for energies, which are extrapolated from a Gaussian smearing of 0.2 eV. Each energy had a search for lower electronic states. rev-vdW-DF2's also tested for a magnet, and the other methods have spin only where it found one. Free molecules and solids were relaxed in rev-vdW-DF2 too, in cells and meshes of their own, and each method has one cutoff for them and the slab. Atoms count as bonded within 1.22 times the sum of their covalent radii plus 0.1 Å, and hollows of different stacking aren't told apart. Wavenumbers are with the slab held still, so by the reduced mass the stretch of a bond to one of its atoms is too low, by up to about half where that atom is much the lighter.", "search": "The learned potential PET-MAD relaxed 112 starts, which were made by docking it at random sites. It then tried 96 changes to the lowest. Another learned potential relaxed 144 more starts. DFT relaxed 4 of the proposed structures.", "known_errors": ["Against 9 binding energies of H, O and small molecules on Ru, Rh and Ir, derived from measurements, the mean absolute error was 0.33 eV (29% of the mean size) in rev-vdW-DF2, 0.49 (43%) in r²SCAN+rVV10, 0.33 (29%) in optB88-vdW and 0.29 (25%) in RPBE. In rev-vdW-DF2, all of them were too strong. RPBE's error is mostly that of NH₃ and two alkanes, which it binds too weakly or not at all. In rev-vdW-DF2, 7 differences between them of over 0.2 eV (0.61 on average) were 25% off, and 100% had the right sign. So rev-vdW-DF2 missed our pass mark (0.2 eV and 25%, with differences under 50% off and 85% right in sign). Trends between faces are barely tested. No measured case had a halogen, a precursor or a large ligand, or was on Mo or a compound.", "A random 75 early fragments were searched again, about three times as hard and from another seed. In rev-vdW-DF2 that found a state over 0.1 eV lower (3% of a mean formation energy) in 6 of them, by at most 0.8 eV. The larger ones among them had had about 50 to 65 starts on PET-MAD, where later ones have 112."], "first_starts_that_became_something_else_on_PET-MAD": {"cyclo[CCHCCHCHCH]* + H*": 1}, "formation_energy_eV": {"reaction": "6 CH4(g) → cyclo[CCHCHCHCHCH]* + 9.5 H2(g)", "rev-vdW-DF2": 6.14, "r²SCAN+rVV10": 7.03, "optB88-vdW": 6.03, "RPBE": 7.68, "range": "1.65 eV, 25% of their mean size (1.00 eV without RPBE)", "signs": "agree"}, "in_rev-vdW-DF2": {"bonded": "C to 1 Si and 1 Ti", "bonds_to_the_slab_Å": {"C1–Si(s)": [1.9], "C1–Ti(s)": [2.62]}, "own_bonds_Å": {"C1–C2": 1.42, "C2–C4": 1.39, "C4–C6": 1.4, "C6–C8": 1.39, "C1–C10": 1.42, "C8–C10": 1.4}, "bader_charge_e": -0.73, "bader_charges_e": {"C1": -0.78, "C2": -0.03, "C4": -0.01, "C6": -0.01, "C8": -0.01, "C10": -0.05}, "work_function_eV": {"clean": 4.68, "with_it": 4.25}, "d_band_centre_of_the_bonded_atoms_when_clean_eV": 1.13, "largest_move_of_a_slab_atom_Å": 0.32, "wavenumbers_cm-1": "44 53 103 177 196 207 393 426 605 643 684 712 827 900 946 971 982 1009 1037 1064 1151 1170 1277 1326 1404 1448 1536 1557 3056 3059 3079 3088 3099", "poses_and_their_eV_above_it_on_the_structures_mesh": [["C to 1 Si and 1 Ti", 0.0], ["C to 1 Si", 0.27]], "structure_Å": "C1 0.00 0.00 1.41; C2 -0.77 1.08 1.92; H3 -1.78 1.24 1.53; C4 -0.27 1.93 2.89; H5 -0.89 2.75 3.26; C6 1.03 1.75 3.39; H7 1.42 2.43 4.14; C8 1.80 0.69 2.93; H9 2.81 0.53 3.32; C10 1.29 -0.19 1.96; H11 1.88 -1.07 1.68; Ti(s) 0.88 0.75 -0.95; Si(s) -0.67 -1.17 0.09"}, "run_times": ["a search for a fragment's poses with the learned potential PET-MAD (83 atoms): 840 s on 16 vCPUs (AMD EPYC).", "relaxations with a learned potential, and not DFT (83 atoms): 46 s on one shared H100.", "rev-vdW-DF2 relaxation of a slab, 5 runs (72 to 83 atoms): 25 to 232 s each on 16 vCPUs (AMD EPYC).", "rev-vdW-DF2 single point on a slab, with a search for lower electronic states, 3 runs (72 to 83 atoms): 14 to 272 s each on 16 vCPUs (AMD EPYC).", "r²SCAN+rVV10 single point on a slab, with a search for lower electronic states, 2 runs (72 to 83 atoms): 85 to 150 s each on 16 vCPUs (AMD EPYC).", "optB88-vdW single point on a slab, with a search for lower electronic states, 2 runs (72 to 83 atoms): 27 to 57 s each on 16 vCPUs (AMD EPYC).", "RPBE single point on a slab, with a search for lower electronic states, 2 runs (72 to 83 atoms): 19 to 29 s each on 16 vCPUs (AMD EPYC).", "rev-vdW-DF2 force constants of an adsorbate by finite differences in the DFT code, 2 runs (83 atoms): 292 to 388 s each on 16 vCPUs (AMD EPYC)."]}